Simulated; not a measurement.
{"formula": "AuBr2", "space_group": "P-1", "property": "spin–orbit splittings at the band edges", "method": {"name": "r²SCAN with spin–orbit coupling", "program": "dft", "known_error": "In our tests on 11 semiconductors with no atom heavier than tellurium, r²SCAN's split-off energies were typically 5% under the measured ones (in Carrier and Wei, arXiv:cond-mat/0403409), while its gaps are usually too narrow, and its spin splittings have had only one test against measurement (Sakano et al., arXiv:1205.3005)."}, "notes": ["The bands, and so the gap, were made self-consistent with spin–orbit coupling, with no atom moved.", "The crystal has an inversion, which with time reversal keeps every level twofold, so no band's spins are split.", "Coordinates of k are in the reciprocal axes of the conventional cell."], "caution": "The crystal's structure or ground state is in some doubt; see the notes after the results.", "values": {"r²SCAN_gap_without_the_coupling_eV": 0.73, "r²SCAN_gap_with_the_coupling_eV": 0.71, "valence_top_at": "near k = (0.23, 0.15, −0.1)", "conduction_bottom_at": "near k = (0.04, 0.42, 0.37)", "valence_spin_splitting_meV": 0, "valence_spin_splitting_coefficient_α_eV_Å": 0, "conduction_spin_splitting_meV": 0, "conduction_spin_splitting_coefficient_α_eV_Å": 0}, "structure": {"cell": {"a": 6.916, "b": 7.201, "c": 7.234, "alpha": 70.55, "beta": 92.26, "gamma": 92.49}, "sites": [["Au", "2i", 0.0034, 0.2314, 0.4814], ["Au", "2i", 0.2574, 0.8848, 0.942], ["Br", "2i", 0.1894, 0.5751, 0.2113], ["Br", "2i", 0.2249, 0.0741, 0.1641], ["Br", "2i", 0.2968, 0.6917, 0.7182], ["Br", "2i", 0.3151, 0.2003, 0.6571]], "relaxed_in": "r²SCAN+rVV10", "starting_structure": "a guess, made by putting other elements into another crystal's structure, and relaxing or resizing it with learned potentials"}, "ground_state": {"method": "r²SCAN+rVV10", "program": "dft", "energy_above_hull_meV_per_atom": 2, "magnetic_order": "none"}, "notes_on_the_results": {"notes": ["Without the coupling, neither edge is a threefold level that lies clear of the other bands, so no split-off energy is given.", "The remaining notes are on the crystal's structure and ground state.", "Learned potentials relaxed some other structures of this formula and put them higher, and DFT didn't calculate them, so one may still be lower.", "In our tests on compounds of Rh, Ir, Pd, Pt or Au with oxygen or a halogen, so narrow a gap in r²SCAN+rVV10 was typically 45 to 65% narrower than HSE06's, which may itself be too wide."]}, "run_times": {"this_property": ["r²SCAN single point (12 atoms, 36 k-points): 7 s on 4 vCPUs (AMD EPYC).", "r²SCAN single point (12 atoms, 120 k-points): 8 s on 16 vCPUs (Intel Xeon).", "r²SCAN single point with band energies, 2 runs (12 atoms, 80 k-points): 16 s (bands at 75 k-points) and 24 s (bands at 198 k-points) on 16 vCPUs (Intel Xeon).", "r²SCAN+SOC single point with band energies (12 atoms, 48 k-points, with a search for the band edges over many further k-points): 43 s on 16 vCPUs (Intel Xeon).", "Together these used 25 vCPU-minutes."]}}